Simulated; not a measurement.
{"formula": "Sc5Mg4Zn2", "space_group": "Pbam", "property": "Bader charges", "method": {"name": "r²SCAN, with Bader's analysis of the density", "program": "our DFT code", "known_error": "In our tests on over 100 crystals, our DFT code's and VASP's mean charges of an element differed by 0.01 e in the median, and by about 0.3 e at most, in perchlorates, where our DFT code's match a calculation with all the electrons."}, "notes": ["Sites are numbered by element in the order of the structure's list, and are given only where an element's atoms differ by 0.05 e or more.", "A Bader charge is not an oxidation state: in a salt it's usually smaller, and in an alloy it also counts how the atoms share the space.", "Our own script averages the atoms' charges, and gives any maximum of the density on a bond between two like atoms of a non-metal or metalloid to those atoms.", "Electrons between the atoms, as in an electride, count as an atom's unless the density has a maximum there."], "caution": "The crystal's structure or ground state is in some doubt; see the notes after the results.", "structure": {"cell": {"a": 7.815, "b": 17.716, "c": 3.439}, "sites": [["Sc", "2a", 0, 0, 0], ["Sc", "4g", 0.1224, 0.4202, 0], ["Sc", "4g", 0.2497, 0.7164, 0], ["Mg", "4h", 0.0741, 0.8503, 0.5], ["Mg", "4h", 0.2048, 0.5669, 0.5], ["Zn", "4h", 0.0393, 0.3017, 0.5]], "relaxed_in": "r²SCAN", "starting_structure": "a calculated one from the Alexandria database"}, "values": {"mean_charges_e": {"Sc": 1.11, "Mg": -0.06, "Zn": -2.65}, "charges_of_unlike_sites_e": {"Sc1": 0.79, "Sc2": 1.04, "Sc3": 1.33, "Mg1": 0.36, "Mg2": -0.48}, "mean_basin_volumes_Å3": {"Sc": 16.3, "Mg": 21.2, "Zn": 35.8}}, "ground_state": {"method": "r²SCAN", "program": "our DFT code", "energy_above_hull_meV_per_atom": 22, "magnetic_order": "ferromagnetic", "kind_of_order_is_decided_in_this_method": false}, "notes_on_the_results": {"notes": ["The remaining notes are on the crystal's structure and ground state.", "The magnetic order is undecided, since the lowest states are too close to rank with confidence. DFT often gives a metal weak moments that the real one lacks, so this one's may not be real."]}, "run_times": {"this_property": ["Our DFT code, r²SCAN single point with Bader charges (22 atoms, 200 k-points, spin-polarised): 2.5 min on 16 vCPUs (AMD EPYC)."]}}